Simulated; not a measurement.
{"material": "amorphous Ni₈₁P₁₉", "nominal_atomic_percent": {"Ni": 81.0, "P": 19.0}, "how_its_cells_were_made": "The learned potential PET-MAD-S 1.6 cooled 6 melts of about 100 atoms (starting temperature 1500 to 1800 K) at 17 to 20 K/ps, with its pressure corrected to DFT's, to 45% of their starting temperature, and then to 300 K in a few ps. VASP, in r²SCAN at one k-point, with collinear spin from a ferromagnetic start, then relaxed each glass's atoms and volume at 0 K. So fast a quench leaves more disorder than a real glass has, and the composition may really crystallise or unmix.", "cell": "Number 1 of 6. One cell's values scatter about the glass's.", "atoms_in_the_cell": {"Ni": 84, "P": 20}, "structure": {"method": "A learned potential's quench, relaxed in r²SCAN by VASP.", "cubic_cell_side_angstrom": 10.371, "positions_angstrom": {"Ni": [[2.74, 1.4, 3.18], [3.78, 5.38, 2.72], [9.04, 9.0, 3.82], [8.21, 0.18, 1.73], [4.33, 2.04, 7.47], [7.46, 3.2, 0.28], [6.43, 7.77, 6.81], [3.47, 4.5, 6.76], [0.64, 3.5, 1.85], [5.47, 9.49, 9.56], [6.36, 1.91, 1.93], [1.06, 9.85, 4.28], [4.6, 8.7, 1.54], [4.97, 9.08, 5.3], [6.14, 4.87, 9.84], [3.25, 7.81, 3.56], [10.03, 9.37, 6.36], [3.96, 5.43, 0.38], [8.32, 4.54, 8.56], [3.35, 2.71, 5.29], [0.1, 5.75, 4.29], [7.65, 9.62, 5.9], [1.38, 4.96, 8.12], [7.41, 0.69, 9.75], [1.23, 1.83, 5.06], [8.47, 7.07, 8.1], [4.61, 2.99, 3.23], [7.09, 3.11, 4.06], [9.92, 3.31, 4.17], [5.24, 2.22, 9.85], [6.86, 2.54, 8.06], [2.45, 5.89, 4.83], [2.3, 8.28, 5.82], [0.08, 7.59, 0.07], [9.98, 5.9, 1.81], [7.92, 6.5, 3.09], [9.56, 1.88, 0.8], [6.23, 4.81, 2.39], [8.2, 3.43, 6.22], [5.0, 0.11, 3.12], [5.67, 3.46, 6.0], [10.12, 3.05, 7.62], [4.52, 6.67, 5.84], [1.5, 5.25, 0.29], [0.78, 7.74, 2.93], [5.97, 0.18, 7.37], [10.37, 9.62, 1.65], [9.58, 9.17, 8.73], [7.2, 0.55, 3.91], [8.64, 0.85, 7.52], [0.24, 1.29, 2.95], [4.09, 8.35, 7.68], [6.51, 5.59, 4.94], [2.38, 9.59, 2.13], [9.29, 1.05, 5.09], [8.15, 6.2, 0.24], [7.77, 8.68, 0.11], [1.14, 3.06, 9.83], [9.66, 5.27, 6.64], [2.25, 7.14, 9.19], [2.88, 1.43, 9.44], [8.51, 4.09, 2.29], [2.0, 2.44, 7.43], [2.96, 3.13, 1.19], [2.97, 0.37, 6.15], [8.61, 7.13, 5.58], [4.04, 0.85, 1.09], [1.2, 4.08, 5.84], [2.08, 3.75, 3.61], [4.39, 6.03, 8.36], [0.27, 1.04, 9.04], [2.6, 7.25, 1.29], [6.31, 7.22, 9.13], [1.66, 9.66, 7.94], [5.39, 7.05, 3.38], [1.51, 1.11, 0.94], [0.53, 7.29, 7.34], [5.98, 6.81, 1.09], [3.3, 3.81, 9.16], [3.05, 9.37, 10.06], [5.17, 1.21, 5.19], [9.63, 4.28, 0.08], [6.6, 5.44, 7.33], [6.91, 8.7, 2.51]], "P": [[8.5, 4.89, 4.61], [6.12, 10.28, 1.12], [1.63, 5.67, 2.54], [3.24, 9.86, 4.19], [10.07, 5.94, 9.05], [0.94, 9.6, 10.09], [8.81, 2.4, 9.2], [3.89, 0.05, 8.18], [7.44, 9.16, 8.27], [5.07, 3.61, 1.1], [0.48, 0.93, 6.84], [2.64, 6.54, 7.08], [8.57, 1.97, 2.88], [8.98, 7.91, 1.78], [4.44, 4.72, 4.67], [4.31, 7.5, 10.07], [5.2, 3.96, 8.12], [0.29, 7.8, 5.04], [7.17, 1.53, 5.93], [6.85, 8.05, 4.62]]}}, "density": {"method": "The volume that VASP's r²SCAN gave after the learned potential's quench.", "known_error": "Against 31 measured amorphous metals it was 3% high on average, and its root-mean-square error in a change was 9%.", "g_per_cm3": 8.26}}